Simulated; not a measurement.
{"formula": "MgS", "space_group": "Fm-3m", "property": "the elastic constants, and the bulk, shear and Young's moduli, in a hybrid", "method": {"name": "small strains in a hybrid, starting from the crystal as relaxed in r²SCAN0", "program": "dft", "run_in": "r²SCAN0", "as_run": ["The DFT code strained the relaxed crystal in r²SCAN0. Its stresses are corrected for a coarse k-mesh by runs of r²SCAN."], "in_general": "The crystal is strained slightly along each independent direction, in the hybrid that relaxed it and its own magnetic order. Each cell's atoms are relaxed on a coarse k-mesh, and r²SCAN's change of stress on a fine one corrects for that, except in a magnetic or correlated insulator, or where a strain nearly closes r²SCAN's gap. The moduli are Hill's means at 0 K. The DFT code relaxes the crystal and each strained cell's atoms, and gives the stresses. Our own scripts combine them and fit the constants."}, "notes": ["The DFT code strained the relaxed crystal in r²SCAN0. Its stresses are corrected for a coarse k-mesh by runs of r²SCAN."], "values": {"bulk_modulus_in_GPa": 82, "shear_modulus_in_GPa": 59, "Young's_modulus_in_GPa": 143}, "structure": {"cell": {"a": 5.189}, "sites": [["Mg", "4a", 0, 0, 0], ["S", "4b", 0.5, 0.5, 0.5]], "relaxed_in": "r²SCAN0", "starting_structure": "a measured one from the Crystallography Open Database"}, "notes_on_the_results": {"notes": ["Elastic constants in GPa (atoms relaxed under strains of about 1%): C₁₁ = 156, C₁₂ = 45.5, C₄₄ = 61.9.", "A polycrystal, by Hill's mean: bulk modulus 82.2 GPa, shear modulus 59.1 GPa, Young's modulus 143 GPa, Poisson's ratio 0.21.", "Held at the hybrid's lattice and not its own, and with its atoms relaxed, r²SCAN gives a bulk modulus of 82.6 GPa and a shear modulus of 58.9 GPa."]}, "run_times": {"this_calculation": ["r²SCAN relaxation in a fixed cell for the elastic constants, 3 runs (2 atoms, 8×8×8 k-mesh, 1 step): 1 to 2 s each on 4 vCPUs (AMD EPYC), summing to 5 s.", "r²SCAN0 relaxation in a fixed cell for the elastic constants, 2 runs (2 atoms, 5×5×5 k-mesh, 1 step): 14 s each on 16 vCPUs (AMD EPYC).", "r²SCAN single point for the elastic constants, 4 runs (2 atoms): from 1 s (5×5×5 k-mesh) to 1 s (8×8×8 k-mesh) on 4 vCPUs (AMD EPYC), summing to 4 s.", "Together these used 8.1 vCPU-minutes."]}}